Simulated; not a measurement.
{"formula": "AgTeO3", "space_group": "P2_1/m", "property": "point defect", "of": {"defect": "Te vacancy", "site_is_one_of": [["Te", "2c", 0, 0, 0.5], ["Te", "2e", 0.5171, 0.25, 0.6816]]}, "method": {"name": "DD-RSH-CAM supercell at one k-point, with the atoms held where r²SCAN left them after a search in PBEsol, and corrected for its size", "program": "VASP 6.6.1, with our DFT code for the band gap and the permittivities, and pydefect 0.10.1 for the correction", "known_error": "Seven anion vacancies' levels were 0.2 eV from measured ones on average."}, "notes": ["VASP then ran DD-RSH-CAM on seven of the defect's structures and on the perfect cell, with the atoms held. Those are the states that were stable in r²SCAN or might become so, and the hybrid hasn't tested any other charge. The valence-band top is the perfect cell's highest level, moved by r²SCAN's step from its k-point to the true top, and the gap of 3.7 eV is DD-RSH-CAM's by our DFT code. These values leave out spin–orbit coupling, which narrows the ground state's gap by 0.02 eV. DD-RSH-CAM's share of exact exchange falls from 100% at short range to 20% at long range, which is the inverse of the crystal's electronic permittivity, and is half way between at 0.3 Å.", "In our tests on nine oxides of Zn, Cd or main-group metals, DD-RSH-CAM's gap was always wider than the measured one, by 0.7 eV on average. So this gap may be too wide, and levels may lie nearer one edge or both than is given.", "The remaining notes are on the crystal's structure and ground state.", "r²SCAN puts Cu's and Ag's filled d levels too high, so such a compound's gap is typically 0.8 to 1.5 eV too narrow, and can close."], "caution": "Some of these results are doubtful; see the notes after them.", "structure": {"cell": {"a": 5.484, "b": 7.414, "c": 6.94, "beta": 101.42}, "sites": [["Ag", "2a", 0, 0, 0], ["Ag", "2e", 0.4301, 0.25, 0.1775], ["Te", "2c", 0, 0, 0.5], ["Te", "2e", 0.5171, 0.25, 0.6816], ["O", "2e", 0.6614, 0.25, 0.9448], ["O", "2e", 0.9021, 0.25, 0.4367], ["O", "4f", 0.2271, 0.0108, 0.3253], ["O", "4f", 0.2626, 0.0639, 0.7224]], "relaxed_in": "r²SCAN", "starting_structure": "a calculated one from the Materials Project"}, "values": {"host_band_gap_eV": 3.68, "stable_charges": null, "transition_levels": [{"charges": "+1/-1", "above_valence_band_eV": null, "below_conduction_band_eV": null}, {"charges": "-1/-3", "above_valence_band_eV": null, "below_conduction_band_eV": null}]}, "ground_state": {"method": "r²SCAN", "program": "our DFT code", "energy_above_hull_meV_per_atom": 0, "magnetic_order": "none"}, "notes_on_the_results": {"notes": ["Charges from +2 to −4 were calculated, in a supercell of 80 atoms whose images lie 10.9 Å apart. There, at one mean-value k-point, away from Γ, VASP relaxed 28 defect structures with PBEsol, and then, with r²SCAN, the best at each charge that the defect held. A relaxation stops, often at its first step in the second functional, once it is predicted to gain under 4 meV more in the first or 8 meV in the second, and that gain is counted. One that runs out of steps may have up to 50 meV left. The size correction (after Kumagai and Oba) uses a static permittivity taken as 9 to 36 by axis. In our DFT code's perturbation theory with r²SCAN a polar vibration is too near zero in frequency to fix the permittivity, and that vibration is taken as real and very soft.", "At a charge of −2 it was run only without spin, between two states that have spin. So a lower state there may have been missed, and the level that skips it isn't settled.", "As the Fermi level rises through the gap, the defect's charge seems to go from +1 to −1, then −3. (+1/−1) isn't settled: at a charge of 0, a further hole may well be held like the one before it, but this method can't show by how much. Whatever that state's energy, the charges +1 and −1 cross 0.76 eV above the valence-band top and 2.92 eV below the conduction-band bottom, so the acceptor level is at least that deep. The charge of +1 may not be stable at all, since the state at a charge of 0 may lie lower. (−1/−3) isn't settled, and came out 1.92 eV above the valence-band top and 1.76 eV below the conduction-band bottom. It takes more than one electron at once (negative U), and there the charge −2 lies 0.38 eV higher.", "Counting from the valence-band top, the study from r²SCAN's energies, in HSE06's gap of 2.7 eV, has (0/−1) at 0.80 eV; (−1/−2) at 1.36 eV; (−2/−3) at 1.79 eV; (−3/−4) at 2.62 eV. That puts (0/−1) 1.89 eV, (−1/−2) 1.33 eV, (−2/−3) 0.90 eV and (−3/−4) 0.07 eV below HSE06's conduction-band bottom.", "At a charge of −1, with three unpaired electrons and 50% of the atoms' spin on one O and one Ag, one Ag atom nearby moves 3.2 Å, into the empty site, and then has 4 O at 2.12 to 2.28 Å. At a charge of +1, with one unpaired electron and 71% of the atoms' spin on one O and two Ag, one O atom nearby moves 1.2 Å away from the site, and then has 3 Ag at 2.04 to 2.16 Å, while 2 other O atoms move 0.9 to 1.0 Å, and two O have formed a bond of 1.43 Å. At a charge of −3, with one unpaired electron and 89% of the atoms' spin on one O, one Ag atom nearby moves 2.6 Å towards the site, and then has 3 O at 2.08 to 2.29 Å.", "At a charge of +1, DD-RSH-CAM leaves a force of 1.5 eV/Å, net of any in the perfect cell, on an atom, so that state might gain up to some tenths of an eV by relaxing.", "At a charge of −4 at least one starting structure didn't settle, or rearranged the whole cell, and is left out. It didn't settle on every site, so a lower one may have been missed.", "These further numbers aren't settled. By DD-RSH-CAM's own states, at +2, +1, 0, −1, −2, −3 and −4, (0/−1) lies 0.18 eV inside the valence band.", "Each charge's spin was chosen at a k-point that splits degenerate levels, and in PBEsol unless another came close there, so a higher one may be the true one. At a charge of −1 it has in effect become Ag on Te's site beside a vacancy of Ag. No barrier to that change was calculated, so a plain vacancy may persist, with other levels. Only the nearest neighbours are listed, so longer bonds may be left out.", "In r²SCAN another spin lay about as low at a charge of −1 and −2. The hybrid wasn't run with that spin, so such a charge may be more stable than it seems here.", "Another form of this crystal is 3 meV per atom lower, so this one may be unstable to a distortion that this supercell can't hold."]}, "run_times": {"this_property": ["Our DFT code, r²SCAN DFPT permittivity and Born charges with their ground state (20 atoms, 60 k-points, further k-points of its own for the field's response): 48 s on 16 vCPUs (AMD EPYC).", "Our DFT code, RPA@r²SCAN dielectric matrix at one q-point with its ground state (20 atoms, 2 k-points, 1,154 empty bands, 150 eV screening cutoff): 26 s on 16 vCPUs (AMD EPYC).", "Our DFT code, DD-RSH-CAM single point (20 atoms, 45 k-points): 83 s on 16 vCPUs (AMD EPYC).", "Our DFT code, DD-RSH-CAM's screened stand-in single point with band energies (20 atoms, 45 k-points, bands at 1 k-point): 1.7 min on 16 vCPUs (AMD EPYC).", "Our DFT code, r²SCAN single point (20 atoms, 36 k-points): 17 s on 4 vCPUs (AMD EPYC).", "Our DFT code, HSE06 single point with band energies (20 atoms, 45 k-points, bands at 1 k-point): 1.9 min on 16 vCPUs (AMD EPYC).", "Our DFT code, r²SCAN single point with band energies (20 atoms, 72 k-points, bands at 4 k-points): 20 s on 4 vCPUs (AMD EPYC).", "Our DFT code, r²SCAN DFPT Γ-point phonons, permittivity and Born charges with their ground state (20 atoms, 60 k-points, further k-points of its own for the field's response): 1.9 min on 16 vCPUs (AMD EPYC).", "Our DFT code, r²SCAN DFPT Γ-point phonons with their ground state (20 atoms, 224 k-points): 2.6 min on 16 vCPUs (AMD EPYC).", "pydefect, finite-size charge corrections, 36 runs: 2 to 3 s each on 4 vCPUs, summing to 83 s.", "Its runs, timed or not, include those on the perfect crystal, and the semilocal search for the defect's structures."]}}